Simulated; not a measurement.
{"formula": "BaYbMgAs2", "space_group": "Cmc2_1", "property": "orbital make-up of the electronic states", "method": {"name": "r²SCAN+rVV10, with Löwdin's projections of the states", "program": "our DFT code", "known_error": "In our tests on 61 crystals, our DFT code and VASP agreed within 0.05 eV on a centre and 1 point on a share nine times in ten, but another choice of orbitals often changes a share by 10 to 60% of itself, and typically moves a centre by 0.1 eV, or by 0.3 for an early metal's d and 0.7 for a metal's p."}, "notes": ["Our DFT code projects the states on free atoms' orbitals, made orthogonal by Löwdin's method, and our own script averages over energy, so counts and shares are approximate.", "A shell's centre is the mean energy of the middle 80% of its filled states, over all its element's atoms, and its marks are the means around their 10% and 90% points. Its count includes its share of the bonds, so a formally empty shell has one too.", "Energies are from the Fermi level, and states are counted down to −12 eV, or −17 for Ba 5p, Yb 5d, As 4s and As 4p. A shell may have gaps between its marks, so its centre is a mean and needn't be a level. Weight in a distant band can pull a mark far out, and the centre too.", "Densities of states are of both spins, and are converged to about 5%, except beside narrow peaks and in dips. Those at the Fermi level are averaged over about 0.1 eV, so beside a steep edge they take in its tail.", "Most metals' empty p shells aren't projected on, so their neighbours' counts and shares take in part of that weight.", "The empty d shell of Ba is projected on for the shares, and not for the counts.", "The d shells of Ba and Yb are wide enough to take in part of the neighbours' states, so their weight in the filled states and at the Fermi level can be too high.", "These states are calculated without spin–orbit coupling, which would split Ba 5p and Yb 4f.", "The remaining notes are on the crystal's structure and ground state.", "r²SCAN binds trivalent Yb too weakly, by about 0.6 eV for each Yb atom beyond its usual error, and divalent YbCl₂ by 0.4, in our tests against measurement."], "caution": "Some of these results are doubtful; see the notes after them.", "values": {"filled_shells": {"Ba 5p": {"electrons_per_atom": 6.0, "centre_eV": -14.35, "lower_mark_eV": -14.6, "upper_mark_eV": -13.8}, "Yb 5d": {"electrons_per_atom": 1.9, "centre_eV": null, "lower_mark_eV": null, "upper_mark_eV": -1.7}, "Yb 4f": {"electrons_per_atom": 13.8, "centre_eV": -0.15, "lower_mark_eV": -0.2, "upper_mark_eV": -0.1}, "As 4s": {"electrons_per_atom": 1.6, "centre_eV": -10.88, "lower_mark_eV": -11.4, "upper_mark_eV": -9.6}, "As 4p": {"electrons_per_atom": 4.5, "centre_eV": -2.8, "lower_mark_eV": -4.4, "upper_mark_eV": -1.9}}, "states_at_the_fermi_level_per_eV_per_atom": 0.3, "mean_states_per_eV_per_atom_in_ranges_from_the_fermi_level": {"−1.5 to 0 eV": 1.88, "−0.3 to 0 eV": 9.32, "0 to 0.3 eV": 0.093, "0 to 1.5 eV": 0.35}, "shares_at_the_fermi_level_percent": {"Yb 4f": 97, "As 4p": 1, "Ba 5d": 1, "Yb 5d": 1}, "states_at_the_fermi_level_per_eV_per_atom_of_its_element": {"Ba 5d": 0.015, "Yb 5d": 0.01, "Yb 4f": 1.43, "As 4s": 0.0, "As 4p": 0.009}}, "structure": {"cell": {"a": 4.417, "b": 17.741, "c": 6.972}, "sites": [["Ba", "4a", 0, 0.1977, 0], ["Yb", "4a", 0, 0.0252, 0.2906], ["Mg", "4a", 0, 0.4061, 0.1209], ["As", "4a", 0, 0.162, 0.5199], ["As", "4a", 0, 0.4468, 0.5011]], "relaxed_in": "r²SCAN+rVV10", "starting_structure": "a calculated one from the Open Quantum Materials Database"}, "ground_state": {"method": "r²SCAN+rVV10", "program": "our DFT code", "energy_above_hull_meV_per_atom": 0, "magnetic_order": "none"}, "notes_on_the_results": {"notes": ["Part of Yb 5d lies far down, among the s bands, which pull its lower mark down to −11.1 eV, and can pull its centre too, which comes out at −4.65 eV, so neither is given as a value.", "Averaged over about 0.1 eV, the curve that gives the ranges' means has 2.669 at its own Fermi level, so the figures at the Fermi level depend much on how the states are smeared and sampled.", "Within 1.5 eV of the Fermi level the density of states, per eV and atom and averaged over about 0.1 eV, is highest (13.79) at −0.15 eV. It stays above half of that from −0.23 to −0.08 eV. Unaveraged, it is under 0.002, as in a gap or a very light band, from about −1.24 to −0.34 eV.", "The remaining notes are on the crystal's structure and ground state.", "r²SCAN puts ytterbium's filled 4f states too high, which often closes a gap. In that functional the crystal's electrons nearly fill whole bands, so the real one may well be a semiconductor.", "Spin–orbit coupling takes the ground state's density of states at the Fermi level from 0.30 to 1.69 per eV per atom. So large a change may come from a sharp peak, and is then unreliable."]}, "run_times": {"this_property": ["Our DFT code, r²SCAN+rVV10 single point with density of states, 2 runs (10 atoms, 320 k-points, 2,250-point k-mesh for the density of states): 2.9 to 4.1 min each on 16 vCPUs (Intel Xeon).", "Of these, the runs added for the analysis of the shells (methods run: r²SCAN+rVV10) used 47 vCPU-minutes.", "Of these, the runs added for the analysis of the Fermi level (methods run: r²SCAN+rVV10) used 65 vCPU-minutes.", "A calculation may also rest on runs that weren't added for it."]}}